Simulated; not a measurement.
{"formula": "Y3CuAg2", "space_group": "P4/mmm", "property": "Bader charges", "method": {"name": "r²SCAN, with Bader's analysis of the density", "program": "our DFT code", "known_error": "In our tests on over 100 crystals, our DFT code's and VASP's mean charges of an element differed by 0.01 e in the median, and by about 0.3 e at most, in perchlorates, where our DFT code's match a calculation with all the electrons."}, "notes": ["A Bader charge is not an oxidation state: in a salt it's usually smaller, and in an alloy it also counts how the atoms share the space.", "Our own script averages the atoms' charges, and gives any maximum of the density on a bond between two like atoms of a non-metal or metalloid to those atoms.", "Electrons between the atoms, as in an electride, count as an atom's unless the density has a maximum there."], "structure": {"cell": {"a": 3.553, "c": 10.836}, "sites": [["Y", "1a", 0, 0, 0], ["Y", "2g", 0, 0, 0.3442], ["Cu", "1d", 0.5, 0.5, 0.5], ["Ag", "2h", 0.5, 0.5, 0.1713]], "relaxed_in": "r²SCAN", "starting_structure": "a calculated one from the Alexandria database"}, "values": {"mean_charges_e": {"Y": 1.56, "Cu": -1.59, "Ag": -1.55}, "mean_basin_volumes_Å3": {"Y": 17.1, "Cu": 26.0, "Ag": 29.8}}, "ground_state": {"method": "r²SCAN", "program": "our DFT code", "energy_above_hull_meV_per_atom": 10, "magnetic_order": "none"}, "run_times": {"this_property": ["Our DFT code, r²SCAN single point with Bader charges (6 atoms, 600 k-points): 16 s on 4 vCPUs (AMD EPYC)."]}}